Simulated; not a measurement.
{"formula": "NiPdTe2", "space_group": "Immm", "property": "relaxed structure and formation energy", "method": {"name": "r²SCAN+rVV10", "program": "dft", "known_error": "On layered crystals in our tests, it missed measured formation enthalpies by 0.08 eV per atom and volumes by 1.9% on average. Its competing phases and elements may have used any of our builds. Put on one zero, their energies agreed within 0.13 meV per atom in nine of ten, but about one magnetic run in fifty ended in another state."}, "notes": ["A learned potential took the relaxation's first steps, and DFT finished it. No distortion of lower symmetry was looked for, except any that an order of spins or orbitals brings, so the crystal may be unstable against one.", "The values with spin–orbit coupling rest on a further run, with no atom moved and the spins started along c. All the others leave it out.", "The hull is built from a list of measured and predicted phases of these elements, in the same method. Most of those were relaxed by a learned potential and then loosely by DFT, which in a few left the potential's cell as it was.", "In our tests the cohesive energies of 22 transition metals missed by 0.4 eV per atom on average, and a compound carries its elements' errors in proportion.", "The states at the Fermi level are averaged over about 0.1 eV.", "Our list of phases has no other structure of this formula, so none was compared.", "r²SCAN+rVV10 can give a metal moments that are too large, or that the real one lacks, and can choose the wrong order."], "values": {"formation_energy_eV_per_atom": -0.213, "energy_above_hull_meV_per_atom": 84, "cohesive_energy_eV_per_atom": 3.8, "band_gap_eV": 0.0, "states_at_fermi_level_per_eV_per_atom": 0.39, "unenhanced_sommerfeld_coefficient_mJ_per_K2_per_mol_of_atoms": 0.92, "density_g_per_cm3": 7.69, "volume_Å3_per_atom": 22.68, "magnetic_order": "antiferromagnetic", "kind_of_order_is_decided_in_this_method": true, "net_moment_μB_per_formula_unit": 0.0, "formation_energy_with_spin_orbit_eV_per_atom": -0.206, "band_gap_with_spin_orbit_eV": 0.0, "states_at_fermi_level_with_spin_orbit_per_eV_per_atom": 0.4, "dimensions_of_bonding": 2, "is_polar": false, "nearest_neighbours_Å": {"Ni–Te": 2.54, "Pd–Te": 2.67}, "neighbours": {"Ni": "4 Te at 2.54 Å and 4 Pd at 2.73 Å", "Pd": "4 Te at 2.67 Å and 4 Ni at 2.73 Å", "Te": "2 Ni at 2.54 Å and 2 Pd at 2.67 Å"}, "shortest_distances_of_other_pairs_Å": {"Ni–Ni": 3.69, "Pd–Pd": 3.69}, "lowest_mixture_of_other_formulas": [{"formula": "Ni3Te4", "space_group": "Fd-3m", "share_of_atoms": 0.583, "formation_energy_eV_per_atom": -0.23, "structure_is_by_analogy": true}, {"formula": "Pd3Te2", "space_group": "R32", "share_of_atoms": 0.417, "formation_energy_eV_per_atom": -0.389, "structure_is_from": "OQMD"}], "energy_above_that_mixture_meV_per_atom": 84}, "structure": {"cell": {"a": 3.692, "b": 4.028, "c": 12.2}, "sites": [["Ni", "2a", 0, 0, 0], ["Pd", "2c", 0.5, 0.5, 0], ["Te", "4j", 0.5, 0, 0.1431]], "relaxed_in": "r²SCAN+rVV10", "before_relaxation": {"source": "a calculated one from the Alexandria database", "space_group": "Immm", "cell": {"a": 3.687, "b": 4.113, "c": 12.034}, "sites": [["Ni", "2a", 0, 0, 0], ["Pd", "2c", 0.5, 0.5, 0], ["Te", "4j", 0.5, 0, 0.1467]]}}, "notes_on_the_results": {"notes": ["Through its 4 Te, Ni shares edges with 2 Ni and 4 Pd. Through its 4 Te, Pd shares edges with 4 Ni and 2 Pd.", "The strongest bonds, judged by their lengths, form layers, and the shortest contact between those is Te–Te at 3.78 Å.", "The formation energy is relative to ferromagnetic fcc Ni, fcc Pd (ferromagnetic in r²SCAN+rVV10, unlike the real metal; the moments lower that metal by about 10 meV per Pd atom) and trigonal Te."]}, "run_times": {"relaxation_and_ground_state": ["The learned potential PET-OMat, first guess at the structure, which DFT may not use (4 atoms): 10 s on 4 vCPUs (AMD EPYC).", "r²SCAN+rVV10 single point, 7 runs: from 9 s (4 atoms, 392 k-points, light settings) to 21 s (8 atoms, 196 k-points, spin-polarised, light settings) on 4 vCPUs (Intel Xeon), summing to 97 s.", "r²SCAN+rVV10 single point, 3 runs (8 atoms, spin-polarised, light settings): from 8 s (240 k-points) to 11 s (200 k-points) on 16 vCPUs (AMD EPYC), summing to 27 s.", "r²SCAN+rVV10 relaxation, 3 runs (spin-polarised): from 12 s (4 atoms, 405 k-points, 7 steps) to 29 s (8 atoms, 1,152 k-points, 6 steps) on 16 vCPUs (AMD EPYC), summing to 68 s.", "r²SCAN+rVV10 single point with band energies (8 atoms, 1,152 k-points, bands at 237 k-points, spin-polarised): 34 s on 16 vCPUs (AMD EPYC).", "r²SCAN+rVV10 single point with density of states (8 atoms, 96 k-points, 768-point k-mesh for the density of states, spin-polarised): 19 s on 16 vCPUs (Intel Xeon).", "r²SCAN+rVV10+SOC single point with density of states (8 atoms, 96 k-points, 768-point k-mesh for the density of states): 34 s on 16 vCPUs (AMD EPYC).", "Together these used 56 vCPU-minutes."]}}